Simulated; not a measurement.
{"formula": "Cs2IrF6", "space_group": "P-3m1", "property": "lattice thermal conductivity", "of": {"temperature_K": 600}, "method": {"name": "the phonons' Boltzmann equation with three-phonon, four-phonon and isotope scattering but none by spins, and wave-like tunnelling between branches, on forces from r²SCAN", "program": "The DFT code, phono3py 4.13 and FourPhonon 1.3, with our own scripts for the force constants", "known_error": "Our test against measurement left out runs that failed such a check."}, "notes": ["The forces are those of the antiferromagnetic state that was calculated, at 0 K. Heat that the spins carry is left out, and so is their scattering of phonons. That scattering would lower the lattice's part, above all where the spins are disordered. In our test at 300 K, MnF₂, MnO and MnTe, and NiO and Fe₂O₃ with a U, came out at 0.7 to 1.4 times their measured conductivities, but Cr₂O₃ at 3.4 times.", "Wavevectors q are in the reciprocal axes of the conventional cell.", "The values leave out spin–orbit coupling.", "The remaining notes are on the crystal's structure and ground state.", "With spin–orbit coupling a gap in r²SCAN is usually too narrow, so it needn't be nearer the real one than the gap without.", "The magnetic orders were compared without spin–orbit coupling, which is strong on Ir, and can change which is lowest.", "r²SCAN can choose the wrong magnetic order, or give one to a crystal that really has none."], "caution": "Some of these results are doubtful; see the notes after them.", "values": {"conductivity_W_per_m_K": null}, "structure": {"cell": {"a": 6.237, "c": 4.991}, "sites": [["Cs", "2d", "1/3", "2/3", 0.2925], ["Ir", "1a", 0, 0, 0], ["F", "6i", 0.1504, 0.8496, 0.7835]], "relaxed_in": "r²SCAN", "starting_structure": "a measured one from the Crystallography Open Database"}, "ground_state": {"method": "r²SCAN", "program": "dft", "energy_above_hull_meV_per_atom": 0, "magnetic_order": "antiferromagnetic", "kind_of_order_is_decided_in_this_method": false}, "notes_on_the_results": {"notes": ["The conductivity isn't settled, since the fitted force constants miss the harmonic forces by 6.0%, where the limit is 5%. That is a failure of the fit, which in a magnet or a metal can come of the electrons changing their state as the atoms move.", "The fitted force constants miss the cubic forces by 33.8%, where the limit is 25%. That is a failure of the fit, which in a magnet or a metal can come of the electrons changing their state as the atoms move. Its phonons' widths are on average 13.7% of their frequencies, where we trust this perturbation theory only up to 8%. Without four-phonon scattering, whose calculated rates are unsure once they are so high, the mean width would be 5.3%. The solution itself came to 0.63 W/(m K), as a mean over directions. That and the figures below may be far off, and count as no values. In our tests, crystals that were too anharmonic mostly came out at 0.4 to 0.9 times their measured conductivities, but CuI at 4 times. The force constants were fitted to the forces in 52 randomly displaced supercells, with Born charges found by perturbation theory with PBEsol+U, on the crystal as relaxed in that, with a U of 2.5 eV on Ir.", "By direction, the solution came to 0.72 W/(m K) in the plane of a and b, and 0.45 along c.", "The heat capacity is 2.14 MJ/(m³ K). In displacements as large as classical thermal motion's, the cubic forces are 29% of the harmonic ones. The strongest bonds set that figure, which says little of a loosely held atom. Over all the modes, most of which carry little heat, the phonons' widths are on average 13.7% of their frequencies, and would be 5.3% without four-phonon scattering. Four-phonon collisions make 23% of the scattering of those that carry the heat.", "Half of the heat is carried by phonons below 38 cm⁻¹, and nine tenths below 74, in a spectrum that reaches 580 and whose widest gap runs from 277 to 377. Half is carried by free paths of over 3.7 nm, in modes that hold 1.7% of the heat capacity. Half is carried by phonons that are faster than 1.4 km/s, and half by those that live longer than 2.4 ps. These medians follow whichever modes still carry the heat, so more scattering can raise them.", "By frequency, in steps of 50 cm⁻¹ from zero, the shares of the heat are 70, 22, 0, 0, 1 and 1%, with 4% above 300. By branch, counted from the lowest at each wavevector, the first 6 carry 16, 27, 30, 2, 6 and 6%, and the other 21 together 13%.", "These are the 8 modes with the largest shares of the heat on this mesh of 1,053 wavevectors, each with its number of equivalent wavevectors, its frequency, speed and lifetime, and their joint share: branch 3 at q = (1/9, 0, 0), ×6, 21 cm⁻¹, 3.0 km/s, 8.9 ps, 5.6%; branch 2 at q = (1/9, 0, 0), ×6, 11 cm⁻¹, 1.6 km/s, 14 ps, 2.6%; branch 3 at q = (0, 1/9, 1/13), ×6, 25 cm⁻¹, 2.9 km/s, 5.5 ps, 2.6%; branch 3 at q = (1/9, 1/9, 1/13), ×12, 36 cm⁻¹, 2.5 km/s, 3.7 ps, 2.2%; branch 3 at q = (1/9, 0, 1/13), ×6, 23 cm⁻¹, 2.5 km/s, 5.6 ps, 2.1%; branch 3 at q = (1/9, 1/9, 0), ×6, 34 cm⁻¹, 2.6 km/s, 5.8 ps, 2.0%; branch 3 at q = (2/9, 0, 0), ×6, 40 cm⁻¹, 2.6 km/s, 4.8 ps, 1.5%; branch 2 at q = (1/9, 0, 1/13), ×6, 15 cm⁻¹, 1.7 km/s, 8.8 ps, 1.4%. The modes nearest Γ also stand for the longer waves that the mesh misses, so their shares, and those of the lowest frequencies, depend on the mesh. The four-phonon rates are sampled at random, so the lifetime and share of a mode that is scattered mostly that way can be far off.", "It would be 50% higher without four-phonon scattering, the same with one isotope of each element, and the same by relaxation times, which treat every collision as resisting the flow. The rise without four-phonon scattering is more than those collisions' share suggests, partly since it rests on modes with little other scattering, which are sampled coarsely. Tunnelling between modes gives 38% of it, or 0.24 W/(m K), which is left out of the shares of the heat above. Our own correction for the longest sound waves, which phono3py's mesh samples poorly, gives 6% of the conductivity. In grains of 100 nm, whose walls scatter every phonon, it is 0.60 W/(m K), or 95% as much. That includes 0.24 W/(m K) of tunnelling, which was calculated again with the walls' scattering added to the modes' widths. Of the heat in those grains, tunnelling aside, half is carried below 40 cm⁻¹ and nine tenths below 78, and the lowest three branches carry 72%. With tunnelling, the conductivity within such a grain is 0.69 W/(m K) along a, 0.69 along b and 0.43 along c. Tunnelling isn't calculated again for the mean values without four-phonon scattering and with one isotope of each element, but is held at 0.24 W/(m K).", "By the fitted force constants, the lowest optical mode at Γ is 58 cm⁻¹, moving the atoms mostly along c, with 100% of its kinetic energy on Cs; and the lowest mode of the waves that double the cell, at A, is 39 cm⁻¹, moving the atoms mostly perpendicular to c, with 39% of its kinetic energy on Ir, 37% on Cs and 24% on F. Under 40 cm⁻¹ the fit can be off by tens of cm⁻¹, and can hide a weak instability. A mode can be low because its atoms are heavy, so these shares needn't show which atom is held most loosely.", "At 600 K its phonons are strongly damped. Heat then also shifts their frequencies, which is left out, and can change the value by a third or more.", "A separate calculation of its harmonic spectrum, by frozen waves, found no imaginary mode at its own wavevectors.", "The remaining notes are on the crystal's structure and ground state.", "The magnetic order is undecided, since the lowest states are too close to rank with confidence.", "The gap depends on the order: in r²SCAN and on the same k-points, another state, with a net moment of 1.0 μB per formula unit, has a gap that is 0.06 eV narrower.", "Without a U, the gap in r²SCAN of a compound with moments on an open d shell can be several times too narrow.", "Spin–orbit coupling takes the ground state's largest spin moment from 0.52 to 0.29 μB."]}, "run_times": {"this_property": ["Drawing of randomly displaced supercells: 1 s on 4 vCPUs (AMD EPYC).", "r²SCAN single point, 56 runs (spin-polarised): from 37 s (54 atoms, 2×2×2 k-mesh) to 3.8 min (90 atoms, 12 k-points) on 16 vCPUs, summing to 81 min.", "PBEsol+U single point, 5 runs (18 atoms, spin-polarised): from 10 s (36 k-points) to 27 s (144 k-points) on 4 vCPUs (AMD EPYC), summing to 68 s.", "PBEsol+U search for the lowest filling of the orbitals, 2 runs (18 atoms, 9 k-points, spin-polarised, light settings): 4 to 29 s each on 4 vCPUs (AMD EPYC).", "PBEsol+U relaxation (18 atoms, 36 k-points, spin-polarised, 5 steps): 11 s on 16 vCPUs (AMD EPYC).", "PBEsol+U single point with band energies, 2 runs (18 atoms, 144 k-points, spin-polarised): 13 s (bands at 46 k-points) and 13 s (bands at 41 k-points) on 16 vCPUs (AMD EPYC).", "PBEsol+U DFPT permittivity and Born charges with their ground state (18 atoms, 75 k-points, further k-points of its own for the field's response, spin-polarised): 35 s on 16 vCPUs (AMD EPYC).", "phono3py and FourPhonon, phonon Boltzmann transport with three-phonon scattering and randomly sampled four-phonon processes, after a fit of force constants to given forces (9 atoms, 1,053 three-phonon q-points): 4.3 min on 16 vCPUs (AMD EPYC).", "Together these used 23 vCPU-hours."]}}